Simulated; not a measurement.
{"formula": "PtCu4Au4", "space_group": "I4/mmm", "property": "orbital make-up of the electronic states", "method": {"name": "r²SCAN, with Löwdin's projections of the states", "program": "our DFT code", "known_error": "In our tests on 61 crystals, our DFT code and VASP agreed within 0.05 eV on a centre and 1 point on a share nine times in ten, but another choice of orbitals often changes a share by 10 to 60% of itself, and typically moves a centre by 0.1 eV, or by 0.3 for an early metal's d and 0.7 for a metal's p."}, "notes": ["Our DFT code projects the states on free atoms' orbitals, made orthogonal by Löwdin's method, and our own script averages over energy, so counts and shares are approximate.", "A shell's centre is the mean energy of the middle 80% of its filled states, over all its element's atoms, and its marks are the means around their 10% and 90% points. Its count includes its share of the bonds, so a formally empty shell has one too.", "Energies are from the Fermi level, and states are counted down to −12 eV. A shell may have gaps between its marks, so its centre is a mean and needn't be a level. Weight in a distant band can pull a mark far out, and the centre too.", "Densities of states are of both spins, and are converged to about 5%, except beside narrow peaks and in dips. Those at the Fermi level are averaged over about 0.1 eV, so beside a steep edge they take in its tail.", "These states are calculated without spin–orbit coupling, which would split Au 5d and Pt 5d."], "caution": "Some of these results are doubtful; see the notes after them.", "values": {"filled_shells": {"Pt 5d": {"electrons_per_atom": 9.3, "centre_eV": -2.9, "lower_mark_eV": -5.6, "upper_mark_eV": -1.0}, "Cu 3d": {"electrons_per_atom": 9.8, "centre_eV": -2.38, "lower_mark_eV": -4.2, "upper_mark_eV": -1.4}, "Au 5d": {"electrons_per_atom": 9.7, "centre_eV": -4.66, "lower_mark_eV": -6.4, "upper_mark_eV": -2.1}}, "states_at_the_fermi_level_per_eV_per_atom": 0.24, "mean_states_per_eV_per_atom_in_ranges_from_the_fermi_level": {"−1.5 to 0 eV": 0.86, "−0.3 to 0 eV": 0.3, "0 to 0.3 eV": 0.22, "0 to 1.5 eV": 0.26}, "shares_at_the_fermi_level_percent": {"Cu 3d": 20, "Au 5d": 14, "Pt 5d": 10, "the rest": 57}, "states_at_the_fermi_level_per_eV_per_atom_of_its_element": {"Pt 5d": 0.22, "Cu 3d": 0.11, "Au 5d": 0.073}}, "structure": {"cell": {"a": 8.486, "c": 3.68}, "sites": [["Pt", "2a", 0, 0, 0], ["Cu", "8h", 0.335, 0.335, 0], ["Au", "8i", 0.3208, 0, 0]], "relaxed_in": "r²SCAN", "starting_structure": "a calculated one from the Alexandria database"}, "ground_state": {"method": "r²SCAN", "program": "our DFT code", "energy_above_hull_meV_per_atom": 28, "magnetic_order": "none"}, "notes_on_the_results": {"notes": ["Within 1.5 eV of the Fermi level the density of states, per eV and atom and averaged over about 0.1 eV, is highest (2.10) at −1.35 eV. Within 1.5 eV of the Fermi level it is lowest (0.20) at +0.25 eV.", "The rest of the states lies in shells that aren't named, such as most elements' outer s, or in no orbital, as between the atoms. At the Fermi level it is so large that the named shells are a poor description. Most metals' empty p shells aren't projected on, so their neighbours' counts and shares take in part of that weight."]}, "run_times": {"this_property": ["Our DFT code, r²SCAN single point with density of states (9 atoms, 11×11×11 k-mesh, 19×19×19 k-mesh for the density of states): 45 s on 16 vCPUs (AMD EPYC)."]}}